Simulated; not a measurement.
{"formula": "RuIrGe2", "space_group": "Pmc2_1", "property": "Mössbauer parameters", "of": {"nucleus": "193Ir"}, "method": {"name": "r²SCAN", "program": "dft", "known_error": "These runs use's own PAW data, which differ from the ground state's."}, "notes": ["Spin–orbit coupling is left out, which can move the gradients at and beside Ir. In our tests it moved some heavy elements' by next to nothing, and Bi's in Bi₂Se₃ by over half."], "structure": {"cell": {"a": 3.082, "b": 6.565, "c": 5.889}, "sites": [["Ru", "2a", 0, 0.046, 0], ["Ir", "2b", 0.5, 0.4533, 0.0068], ["Ge", "2a", 0, 0.2986, 0.3119], ["Ge", "2b", 0.5, 0.1883, 0.7009]], "relaxed_in": "r²SCAN", "starting_structure": "a calculated one from the Open Quantum Materials Database"}, "values": {"sites": {"Ir": {"isomer_shift_mm_per_s": -1.08, "quadrupole_splitting_mm_per_s": 3.15, "Vzz_1e21_V_per_m2": 19.5, "asymmetry": 0.55, "Vzz_axis": "along a"}}}, "ground_state": {"method": "r²SCAN", "program": "dft", "energy_above_hull_meV_per_atom": 25, "magnetic_order": "none"}, "notes_on_the_results": {"notes": ["The parameters are for atoms at rest. Velocities are for the γ ray of 73 keV. The splitting has the sign of eQVzz, for the ground level's tabulated quadrupole moment Q of +751 mb (Stone, IAEA, INDC(NDS)-0833, 2021).", "By Löwdin's projections in the DFT code, Ir's d orbitals hold 8.06 electrons, and dxy + dx²−y² − (dxz + dyz)/2 − dz² is +0.10, with z along the axis of Vzz. These counts move charge from anions to cations, so they compare only between sites with like neighbours, and to about 0.03 electron. A positive imbalance makes Vzz more positive, but uneven p orbitals, which aren't counted, often outweigh it.", "The isomer shift is against Ir metal, from the density at the nucleus by a straight line that is fitted to the measured shifts of 7 sites. So few sites make the known error itself unsure, and five of them are complex ions, which we calculated in salts of our own choice."]}, "run_times": {"this_property": ["r²SCAN single point with electric field gradients (8 atoms, 3,240 k-points): 4.4 min on 4 vCPUs (Intel Xeon).", "r²SCAN single point with electric field gradients on a coarser k-mesh as a check (8 atoms, 1,584 k-points): 64 s on 4 vCPUs (Intel Xeon).", "r²SCAN single point (8 atoms, 720 k-points): 51 s on 4 vCPUs (AMD EPYC).", "Together these used 25 vCPU-minutes."]}}